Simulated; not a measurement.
{"material": "amorphous SiO₂/largely crystalline HfO₂ with an oxide layer of C, at 3.6×10¹⁴ cations/cm²", "family": "thinner and thicker dipole layers between amorphous silica and largely crystalline hafnia", "design": {"dopant": "C", "codopant": null, "share": 50, "cations": 4}, "added_cations_1e14_per_cm2": {"C": 3.63}, "method": "Learned potentials made this structure. NEP89 quenched the two films, and PET-MAD relaxed them, and then, with every mass set to 25 u, melted the middle of the stack at 5000 K, held it at 3200 K for 4.5 ps, cooled it to 1400 K in 9 ps and then to 100 K, and relaxed it. r²SCAN at 500 eV (PAW, Γ point, dipole correction) then relaxed it for up to 12 steps, towards 0.12 eV/Å. Atoms tagged 0 stayed where the potentials put them, and those tagged 2 moved as one body. The undoped stacks' and crystalline oxides' values were calculated beforehand in the DFT code, with the same PAW files. A threshold shift is the vacuum step of a blank, which is the same stack with a layer of HfO₂, less this stack's. In trials with C alone, at eight cations a cell, no chain of bonds joined the silica to the hafnia in 12 of 16 cells. The shift of such a cell is that of two separate faces with the oxide between them, and not of a bonded gate stack. About half of the carbon was free CO₂. The blank's layer has as many cations as this one. What HSE06 adds to the blank is taken from a blank with eight. No cell was tested for whether bonds still join the silica to the hafnia.", "check_against_measurements": "At this dose the method failed its check. With La, Al and Y, mean shifts from the blank were 0.165 V off, where predicting no shift gives 0.166, though the three came out in the measured order. From the stack with no layer, which wasn't the check's zero, they were 0.05 V off. The measured values were interpolated or scaled from other doses, and the other elements and quantities are unchecked at this one. No measured shift was compared for C.", "limits": "There is no silicon channel, gate metal or fixed charge, and the layer was put at the interface by hand. The potentials have no explicit long-range electrostatics. PET-MAD's energies favour large dipoles more than r²SCAN's do, so it probably exaggerates differences between layers. The slab's free faces can set its gap. The melt's height is fixed by an assumed volume for each oxide, which the added thickness mostly repeats.", "note": "This is one small glass. Its step scatters from glass to glass by 0.6 to 1.2 V, depending on the layer, so only the mean of many is a prediction. A state's shares are as the DFT code divides it among the atoms, and another division would give other shares.", "zero_of_the_shifts": "The blank only adds HfO₂ to HfO₂, which should shift nothing, yet its vacuum step lies 0.21 ± 0.05 V from that of the stack with no layer, for an unknown cause. So the zero of these shifts is unsure by about that much, and those from the blank were mostly more negative than the measured ones.", "r2SCAN": {"vacuum_step_hafnia_less_silica_eV": -1.479, "slab_gap_eV": 4.183, "highest_filled_state_shares": {"Si": 0.0, "O": 0.95, "Hf": 0.05, "C": 0.0}, "lowest_empty_state_shares": {"Si": 0.0, "O": 0.39, "Hf": 0.6, "C": 0.01}, "threshold_shift_V": 0.298, "largest_force_left_eV_per_angstrom": 0.07, "dopants": {"C": {"effective_coordination_number": 1.99, "oxygen_bond_angstrom": 1.161, "share_of_its_oxygens_on_Si": 0.0, "share_of_its_oxygens_on_Hf": 0.25}}, "Si_O_Si_bridges": 47, "oxygens_on_one_Si": 2, "O_O_bonds": 0}, "structure_from_the_learned_potentials": {"cell_angstrom": [10.5, 10.5, 28.0], "elements": "Si O O O O O O O O O Si Si O Si O O O O O Si O O Si Si Si O O Si O O O O O Si Si Si Si O O O Si O Si O O Si O Si O O O O O O O Si Si O O Si O Si Si O O Si O O O O O Si Hf Hf O Hf Hf O O O Hf O Hf O O O O O O O O O O O Hf Hf O O O O O O O O O O O Hf O O O Hf O Hf Hf O Hf O O Hf O Hf Hf O O Hf O O Hf O O Hf Hf O Hf O O O Hf O Hf O O Hf O O O O O O C O C O C C", "tags": "010010000000111110100001100110100011110101010110101010110010011000011110111212122212222222211122112221121221121212111212122211122111212111121221111111111111", "positions_angstrom": [[1.001, 0.464, 6.024], [0.751, 9.186, 9.722], [0.733, 9.462, 5.397], [10.414, 1.648, 5.682], [2.736, 8.741, 11.48], [9.079, 9.995, 8.361], [3.467, 5.588, 7.236], [7.79, 6.24, 5.036], [2.524, 7.428, 5.411], [0.857, 7.606, 7.349], [3.625, 1.691, 6.487], [9.263, 5.832, 5.618], [9.53, 2.076, 12.059], [4.138, 9.497, 11.284], [7.266, 0.924, 12.146], [7.503, 3.754, 11.919], [7.11, 6.467, 11.48], [1.061, 4.887, 7.585], [0.741, 10.45, 11.998], [0.24, 6.236, 7.978], [2.949, 3.075, 6.974], [9.174, 3.035, 7.715], [0.988, 7.881, 5.746], [7.975, 5.114, 11.144], [2.318, 3.832, 10.962], [4.939, 6.402, 5.088], [7.831, 2.153, 5.658], [0.302, 1.405, 11.351], [0.184, 6.366, 9.567], [4.55, 7.909, 7.168], [4.995, 1.823, 10.114], [6.599, 3.22, 7.715], [0.977, 0.293, 7.63], [2.572, 4.368, 7.848], [7.997, 2.216, 11.512], [0.06, 10.371, 8.859], [0.325, 6.164, 11.158], [7.472, 8.886, 10.189], [10.41, 6.859, 5.026], [4.015, 0.462, 11.996], [3.802, 6.824, 6.203], [7.91, 2.254, 9.882], [9.294, 2.764, 6.092], [7.964, 4.791, 9.532], [5.089, 1.95, 5.82], [6.423, 7.756, 10.749], [2.699, 4.049, 9.409], [7.906, 3.385, 8.692], [1.448, 2.522, 11.307], [3.947, 0.714, 7.721], [5.274, 2.252, 13.132], [9.305, 6.053, 7.243], [10.44, 1.15, 9.81], [6.349, 5.993, 7.198], [1.594, 5.193, 11.494], [4.52, 2.029, 11.708], [7.565, 9.588, 8.692], [6.233, 4.165, 5.261], [0.475, 7.65, 11.834], [6.339, 5.727, 5.591], [6.504, 0.295, 8.466], [4.981, 0.607, 8.983], [1.158, 9.032, 11.279], [2.498, 0.951, 5.576], [7.126, 8.416, 7.673], [6.422, 2.822, 6.128], [9.533, 4.225, 5.366], [9.476, 5.455, 11.675], [5.632, 7.14, 9.477], [3.696, 3.436, 11.691], [4.427, 9.776, 9.722], [5.906, 7.376, 7.903], [1.874, 3.63, 18.731], [9.288, 2.741, 18.702], [8.615, 0.963, 18.184], [8.845, 7.127, 22.545], [5.162, 8.303, 18.844], [1.841, 8.381, 20.961], [3.45, 9.687, 19.304], [1.844, 0.407, 21.156], [3.594, 9.793, 21.445], [5.343, 8.381, 20.963], [6.128, 0.608, 13.799], [0.097, 5.977, 22.969], [3.593, 3.17, 22.916], [8.844, 5.655, 21.159], [0.094, 8.417, 22.918], [5.342, 3.131, 20.96], [7.09, 3.169, 22.915], [7.093, 8.42, 22.92], [3.595, 0.73, 22.969], [3.806, 7.226, 15.994], [1.998, 8.477, 14.323], [8.299, 6.899, 17.719], [3.594, 4.542, 21.445], [0.094, 9.792, 21.447], [10.464, 0.16, 15.295], [3.68, 4.524, 19.349], [0.094, 3.169, 22.914], [7.093, 0.73, 22.974], [1.844, 3.132, 20.96], [8.656, 3.809, 17.235], [0.076, 4.233, 19.381], [3.594, 5.98, 22.972], [1.172, 6.318, 14.48], [8.843, 8.382, 20.963], [5.346, 0.406, 21.155], [6.979, 0.205, 17.414], [4.852, 9.708, 14.281], [5.343, 5.656, 21.156], [5.865, 1.439, 18.258], [7.093, 9.792, 21.449], [3.169, 0.599, 16.379], [1.845, 7.127, 22.543], [2.254, 0.521, 18.055], [2.232, 4.743, 17.174], [3.753, 9.232, 15.835], [8.843, 0.405, 21.16], [7.108, 9.249, 19.125], [5.344, 1.877, 22.543], [5.764, 6.592, 18.122], [8.844, 1.878, 22.545], [5.343, 7.127, 22.545], [7.092, 5.98, 22.969], [3.321, 2.102, 18.726], [3.942, 5.75, 17.26], [5.336, 9.33, 17.123], [0.094, 0.73, 22.97], [1.845, 1.879, 22.543], [3.432, 7.094, 18.76], [0.196, 9.604, 19.298], [1.719, 8.083, 18.909], [7.092, 4.543, 21.444], [0.728, 1.972, 18.169], [0.095, 4.543, 21.444], [0.121, 7.005, 18.936], [7.039, 4.188, 19.326], [8.163, 7.723, 14.305], [7.288, 5.218, 17.607], [1.846, 5.657, 21.153], [9.106, 8.247, 18.882], [3.59, 8.42, 22.915], [8.843, 3.131, 20.961], [5.152, 3.119, 18.858], [1.9, 9.084, 17.194], [5.423, 4.251, 17.185], [3.923, 4.641, 14.841], [5.376, 8.521, 11.754], [9.269, 9.233, 16.673], [7.189, 5.84, 15.239], [1.606, 7.378, 14.409], [2.418, 2.928, 14.427], [7.68, 6.789, 14.771], [7.109, 0.675, 15.47], [9.888, 9.964, 15.995], [3.174, 3.774, 14.631]]}, "structure_after_r2SCAN": {"cell_angstrom": [10.5, 10.5, 28.0], "elements": "Si O O O O O O O O O Si Si O Si O O O O O Si O O Si Si Si O O Si O O O O O Si Si Si Si O O O Si O Si O O Si O Si O O O O O O O Si Si O O Si O Si Si O O Si O O O O O Si Hf Hf O Hf Hf O O O Hf O Hf O O O O O O O O O O O Hf Hf O O O O O O O O O O O Hf O O O Hf O Hf Hf O Hf O O Hf O Hf Hf O O Hf O O Hf O O Hf Hf O Hf O O O Hf O Hf O O Hf O O O O O O C O C O C C", "tags": "010010000000111110100001100110100011110101010110101010110010011000011110111212122212222222211122112221121221121212111212122211122111212111121221111111111111", "positions_angstrom": [[1.001, 0.464, 6.024], [0.763, 9.196, 9.724], [0.733, 9.462, 5.397], [10.414, 1.648, 5.682], [2.74, 8.774, 11.491], [9.079, 9.995, 8.361], [3.467, 5.588, 7.236], [7.79, 6.24, 5.036], [2.524, 7.428, 5.411], [0.857, 7.606, 7.349], [3.625, 1.691, 6.487], [9.263, 5.832, 5.618], [9.648, 2.22, 12.017], [4.141, 9.54, 11.305], [7.465, 0.97, 12.159], [7.55, 3.792, 11.912], [7.112, 6.492, 11.471], [1.061, 4.887, 7.585], [0.725, 10.464, 12.0], [0.24, 6.236, 7.978], [2.949, 3.075, 6.974], [9.174, 3.035, 7.715], [0.988, 7.881, 5.746], [7.989, 5.155, 11.129], [2.365, 3.841, 10.956], [4.939, 6.402, 5.088], [7.831, 2.153, 5.658], [0.359, 1.428, 11.33], [0.198, 6.383, 9.564], [4.55, 7.909, 7.168], [5.017, 1.827, 10.106], [6.599, 3.22, 7.715], [0.977, 0.293, 7.63], [2.572, 4.368, 7.848], [8.104, 2.291, 11.494], [0.06, 10.371, 8.861], [0.348, 6.178, 11.155], [7.456, 8.902, 10.191], [10.41, 6.859, 5.026], [3.957, 0.513, 11.986], [3.802, 6.824, 6.203], [7.938, 2.266, 9.879], [9.294, 2.764, 6.092], [7.967, 4.802, 9.521], [5.089, 1.95, 5.82], [6.402, 7.776, 10.753], [2.741, 4.073, 9.405], [7.906, 3.385, 8.692], [1.563, 2.475, 11.241], [3.947, 0.714, 7.721], [5.39, 2.3, 13.05], [9.305, 6.053, 7.243], [10.442, 1.151, 9.809], [6.349, 5.993, 7.198], [1.597, 5.178, 11.484], [4.541, 2.04, 11.696], [7.565, 9.588, 8.692], [6.233, 4.165, 5.261], [0.498, 7.659, 11.838], [6.339, 5.727, 5.591], [6.504, 0.295, 8.466], [4.983, 0.609, 8.984], [1.163, 9.047, 11.282], [2.498, 0.951, 5.576], [7.126, 8.416, 7.673], [6.422, 2.822, 6.128], [9.533, 4.225, 5.366], [9.484, 5.499, 11.662], [5.63, 7.148, 9.474], [3.746, 3.47, 11.688], [4.43, 9.792, 9.737], [5.906, 7.376, 7.903], [2.436, 4.012, 18.752], [9.84, 3.161, 18.693], [9.179, 1.384, 18.118], [9.423, 7.537, 22.561], [5.734, 8.684, 18.87], [2.419, 8.791, 20.976], [4.009, 10.088, 19.312], [2.422, 0.817, 21.171], [4.172, 10.203, 21.46], [5.922, 8.791, 20.978], [6.46, 0.88, 13.875], [0.675, 6.387, 22.984], [4.172, 3.58, 22.931], [9.422, 6.065, 21.175], [0.672, 8.827, 22.933], [5.92, 3.541, 20.975], [7.668, 3.579, 22.931], [7.671, 8.83, 22.936], [4.173, 1.14, 22.985], [4.33, 7.538, 15.983], [2.397, 8.82, 14.412], [8.857, 7.293, 17.766], [4.172, 4.952, 21.46], [0.672, 10.202, 21.463], [11.019, 0.78, 15.57], [4.257, 4.923, 19.361], [0.673, 3.579, 22.929], [7.671, 1.14, 22.99], [2.422, 3.542, 20.975], [9.229, 4.223, 17.219], [0.642, 4.63, 19.39], [4.173, 6.39, 22.987], [1.743, 6.593, 14.522], [9.421, 8.792, 20.978], [5.924, 0.816, 21.171], [7.508, 0.594, 17.441], [5.272, 9.919, 14.255], [5.921, 6.066, 21.172], [6.436, 1.801, 18.372], [7.672, 10.202, 21.465], [3.766, 0.972, 16.383], [2.424, 7.537, 22.558], [2.828, 0.932, 18.047], [2.791, 5.12, 17.193], [4.248, 9.545, 15.886], [9.421, 0.815, 21.176], [7.676, 9.653, 19.141], [5.923, 2.287, 22.558], [6.324, 6.984, 18.12], [9.422, 2.288, 22.56], [5.922, 7.537, 22.561], [7.67, 6.39, 22.985], [3.895, 2.499, 18.73], [4.498, 6.116, 17.307], [5.868, 9.679, 17.135], [0.673, 1.14, 22.985], [2.423, 2.289, 22.558], [3.998, 7.495, 18.772], [0.78, 10.021, 19.299], [2.289, 8.488, 18.936], [7.671, 4.953, 21.46], [1.294, 2.376, 18.172], [0.673, 4.953, 21.459], [0.689, 7.42, 18.993], [7.631, 4.588, 19.324], [8.105, 8.325, 14.267], [7.851, 5.614, 17.599], [2.425, 6.067, 21.168], [9.678, 8.659, 18.896], [4.168, 8.83, 22.93], [9.421, 3.541, 20.976], [5.727, 3.513, 18.876], [2.458, 9.468, 17.202], [5.989, 4.624, 17.193], [4.339, 4.78, 14.776], [5.352, 8.527, 11.756], [9.81, 9.626, 16.67], [7.553, 6.308, 15.276], [2.099, 7.686, 14.484], [2.509, 3.38, 14.479], [7.827, 7.33, 14.776], [7.498, 1.083, 15.513], [10.433, 10.484, 16.146], [3.423, 4.074, 14.631]]}, "run_times": ["melt and quench of 2 cells with the learned potential PET-MAD, 64 runs (156 atoms): 2,138 to 4,787 s each on 4 vCPUs (AMD EPYC, Intel Xeon).", "r²SCAN relaxation, 121 runs (156 atoms): 128 to 679 s each on 16 vCPUs (AMD EPYC, Intel Xeon).", "HSE06 single point, 3 runs (156 atoms): 426 to 552 s each on 16 vCPUs (AMD EPYC)."]}